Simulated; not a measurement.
{"material": "AlN with Ca on 4.17% of the cation sites and Zr on 4.17% of the cation sites, stress-free", "series": ["AlN with 2 X on cation sites and 2 Zr on cation sites, in a cell of 48 formula units, stress-free: the element X changes", "AlN with 2 Ca on cation sites and 2 X on cation sites, in a cell of 48 formula units, stress-free: the element X changes", "Wurtzites with 2 Ca on cation sites and 2 Zr on cation sites, in a cell of 48 formula units, stress-free: the host changes", "AlN with n Ca on cation sites and n Zr on cation sites, in a cell of 48 formula units, stress-free: the number n changes"], "method": "Plane-wave PAW DFT in our DFT code, with static nuclei, in a neutral periodic cell of 48 formula units, Al44Ca2Zr2N48. Structures were searched with the learned potential PET-MAD, which also proposed the steps, and relaxed on r²SCAN+rVV10's forces at the k-point (¼, ¼, ¼). Values in r²SCAN, PBEsol and LDA are each relaxed again in that functional, on its own lattice, and HSE06's are single points on the r²SCAN+rVV10 structures. Energies, gaps and charges are taken on four k-points that include Γ, after a search for lower electronic states, which also tries spin in the main method, and in the others if the gap is narrow. A gap is between the last filled and the first empty level there, a defect's included. The smooth cutoff is centred at 570 eV, or 510 eV in HSE06. The cell's size and c/a are free, and it keeps its hexagonal shape. The cations are in one fixed quasi-random arrangement. Coordinations are Hoppe's effective ones, with their weighted bond lengths. The dopants' and vacancies' sites aren't searched again in the reversed state, so it can differ in energy. Uniform reversal is a climbing elastic band on which the columns of atoms along c are held in step. The atoms are otherwise free. A barrier is its top over the starting state. That top wasn't tested for a second unstable direction, so a lower way may lie beside it. The polarisation is half the charge that a reversal moves along c, by Berry phases. Those phases, and the images' and the reversed state's energies, are at (¼, ¼, ¼). The steepest slope is the field along c at which the band's own path would run downhill throughout. Nothing is relaxed in a field, so it only estimates the intrinsic coercive field. Real films switch by nuclei and moving walls, at lower fields. The free path holds no atoms, and its barrier depends on the cell's size. It was searched with PET-MAD, on which its way between the saddles rests. The other methods have only the saddle that is highest in the main one.", "known_errors": ["The checks against measurements give mean differences, for r²SCAN+rVV10 unless another method is named. Our marks were set beforehand. A value's is in brackets, and changes between compositions or stresses have to be within 50% of their size, with 80% going the right way.", "The polarisation, against the remanent one of AlScN, AlBN, AlYN, AlGdN, GaScN and ZnMgO films: 7% off on 15 values (mark 10%); the changes are 37% off; 6 of 6 go the right way. This met our marks.", "The steepest slope of a uniform reversal's energy against its polarisation, in stress-free cells, against alloy films' coercive fields: 4.0 times as large on 9 values (mark 50%). This missed our marks. In clamped AlScN it's 6 times. Films switch by nuclei and moving walls.", "That slope's relative changes, against those of coercive fields: the changes are 39% off; 12 of 14 go the right way. This met our marks.", "Barriers have no measured values. Other dopants weren't checked, nor the effects of vacancies.", "VASP's r²SCAN+rVV10 differs by 1% on 6 barriers (of 228 meV per formula unit on average).", "In undoped crystals, on 24 barriers (of 409 meV per formula unit on average), the differences from the RPA are 3% for r²SCAN+rVV10, 4% for r²SCAN, 8% for PBEsol, 4% for LDA and 2% for HSE06.", "The free path is searched twice, the second time harder, and the lower sound one is kept. ", "Our DFT code warns that the Berry phases' mesh is coarse, but 2×2×4 k-points changed 7 polarisations by 0.2% at most.", "Another quasi-random arrangement of the dopants changed 12 uniform barriers by 4% on average, and 19 meV per formula unit at most."], "starting_state": {"r²SCAN+rVV10": {"a_A": 3.156, "c_A": 5.007, "c_over_a": 1.587, "mean_u": 0.3842, "least_and_most_buckling_of_a_column_A": [0.39, 0.65], "volume_per_cation_site_A3": 21.59, "by_element": {"Al": {"coordination": 4.0, "bond_A": 1.896, "bader_charge_e": 2.5}, "Ca": {"coordination": 4.0, "bond_A": 2.232, "bader_charge_e": 1.42}, "Zr": {"coordination": 4.0, "bond_A": 2.055, "bader_charge_e": 2.31}, "N": {"coordination": 3.9, "bond_A": 1.903, "bader_charge_e": -2.44}}}, "gap_eV": {"r²SCAN+rVV10": 3.83, "HSE06": 4.71}}, "uniform_reversal": {"by the layered hexagonal structure": {"motion": "Each buckled layer flattens, and buckles the other way.", "barrier_meV_per_formula_unit": {"r²SCAN+rVV10": 203.4, "r²SCAN": 212.4, "PBEsol": 167.8, "LDA": 165.9, "HSE06": 200.2}, "polarisation_uC_per_cm2": {"r²SCAN+rVV10": 128.2, "r²SCAN": 128.1, "PBEsol": 127.1, "LDA": 129.0}, "steepest_slope_as_a_field_there_and_back_MV_per_cm": {"r²SCAN+rVV10": [27.1, 27.0], "r²SCAN": [28.2, 27.6], "PBEsol": [23.0, 22.9], "LDA": [23.3, 23.1]}, "reversed_state's_energy_meV_per_formula_unit": {"r²SCAN+rVV10": 6.7, "r²SCAN": 6.5, "PBEsol": 6.3, "LDA": 6.6}, "r²SCAN+rVV10": {"anions'_mean_travel_against_the_cations_A": 1.158, "effective_charge_of_an_anion_over_that_travel_e": -2.98, "images": {"charge_switched_uC_per_cm2": [0.0, 8.1, 20.6, 39.5, 66.1, 100.9, 133.1, 159.2, 192.7, 218.1, 236.0, 248.1, 256.4], "energy_meV_per_formula_unit": [0.0, 14.9, 58.9, 122.8, 180.1, 200.6, 199.2, 203.4, 181.4, 124.6, 63.6, 21.6, 6.7], "largest_force_left_eV_per_A": 0.06}}, "top": {"r²SCAN+rVV10": {"a_A": 3.318, "c_A": 4.294, "c_over_a": 1.294, "mean_u": 0.5259, "least_and_most_buckling_of_a_column_A": [-0.12, -0.08], "volume_per_cation_site_A3": 20.47, "by_element": {"Al": {"coordination": 4.3, "bond_A": 1.937, "bader_charge_e": 2.52}, "Ca": {"coordination": 4.9, "bond_A": 2.216, "bader_charge_e": 1.38}, "Zr": {"coordination": 4.7, "bond_A": 2.095, "bader_charge_e": 2.33}, "N": {"coordination": 4.2, "bond_A": 1.946, "bader_charge_e": -2.46}}}, "gap_eV": {"r²SCAN+rVV10": 2.87, "HSE06": 3.68}}}}, "lowest_free_path_found": {"search": "PET-MAD relaxed 10 paths, towards 1 reversed state. The one that was kept, by its r²SCAN+rVV10 top, began as the route by the layered hexagonal structure, taken by single columns. It has 22 high summits in PET-MAD, of which r²SCAN+rVV10 refined 1.", "barrier_meV_per_formula_unit": {"r²SCAN+rVV10": 81.3, "r²SCAN": 77.8, "PBEsol": 79.9, "LDA": 83.0, "HSE06": 78.5}, "r²SCAN+rVV10": {"barrier_eV_per_cell": 3.9, "barrier_over_the_lowest_uniform_one": 0.4, "columns_at_the_top": {"under a fifth of the way": 10, "on their way": 1, "over four fifths of the way": 13}}, "top": {"r²SCAN+rVV10": {"a_A": 3.164, "c_A": 5.073, "c_over_a": 1.603, "mean_u": 0.5142, "least_and_most_buckling_of_a_column_A": [-0.65, 0.68], "volume_per_cation_site_A3": 21.99, "by_element": {"Al": {"coordination": 3.9, "bond_A": 1.891, "bader_charge_e": 2.5}, "Ca": {"coordination": 4.1, "bond_A": 2.245, "bader_charge_e": 1.43}, "Zr": {"coordination": 4.0, "bond_A": 2.057, "bader_charge_e": 2.31}, "N": {"coordination": 3.8, "bond_A": 1.898, "bader_charge_e": -2.44}}}, "gap_eV": {"r²SCAN+rVV10": 3.65, "HSE06": 4.48}}}, "changes": {"from": "AlN, stress-free", "the barrier to uniform reversal by the layered hexagonal structure, in meV per formula unit": {"r²SCAN+rVV10": -22.8, "r²SCAN": -22.4, "PBEsol": -26.7, "LDA": -28.2, "HSE06": -23.4, "methods_agree_on_the_sign": "yes"}, "the barrier on the lowest free path found, in meV per formula unit": {"r²SCAN+rVV10": -13.7, "r²SCAN": -13.6, "PBEsol": -12.6, "LDA": -13.0, "HSE06": -13.5, "methods_agree_on_the_sign": "yes"}, "the polarisation that reverses by the layered hexagonal structure, in μC/cm²": {"r²SCAN+rVV10": -6.8, "r²SCAN": -6.6, "PBEsol": -6.7, "LDA": -7.0, "methods_agree_on_the_sign": "yes"}}, "r²SCAN+rVV10_structure_at_the_top_by_the_layered_hexagonal_structure": {"cell_A": [[9.953, 0.0, 0.0], [0.0, 11.493, 0.0], [0.0, 0.0, 8.588]], "fractional_positions": {"Al": "0.9997 0.0013 0.9667; 0.1652 0.2493 0.9653; 0.9998 0.1676 0.2115; 0.1612 0.4158 0.2035; 0.9960 0.0016 0.4620; 0.1615 0.2519 0.4634; 0.0002 0.1666 0.7174; 0.1582 0.4159 0.7249; 0.9964 0.5001 0.9661; 0.1622 0.7528 0.9648; 0.0026 0.6660 0.2125; 0.1631 0.9169 0.2135; 0.9938 0.4995 0.4622; 0.1592 0.7508 0.4635; 0.0017 0.6638 0.7161; 0.1604 0.9164 0.7145; 0.3298 0.0000 0.9653; 0.5020 0.2418 0.9677; 0.3310 0.1691 0.2113; 0.5044 0.4111 0.2097; 0.5041 0.2465 0.4608; 0.3310 0.1656 0.7172; 0.3308 0.5019 0.9618; 0.4994 0.7531 0.9528; 0.3287 0.6718 0.2039; 0.4984 0.9199 0.2107; 0.5008 0.7537 0.4775; 0.3266 0.6730 0.7243; 0.5035 0.9202 0.7180; 0.6697 0.9985 0.9675; 0.8328 0.2477 0.9637; 0.6696 0.1640 0.2146; 0.8360 0.4104 0.2140; 0.6719 0.9977 0.4614; 0.8345 0.2470 0.4653; 0.6696 0.1592 0.7146; 0.8396 0.4142 0.7148; 0.6727 0.4989 0.9546; 0.8382 0.7537 0.9533; 0.8374 0.9198 0.2139; 0.6757 0.4972 0.4742; 0.8406 0.7548 0.4760; 0.6721 0.6696 0.7122; 0.8364 0.9206 0.7146", "Ca": "0.3315 0.0016 0.4667; 0.5034 0.4094 0.7221", "Zr": "0.3298 0.5003 0.4670; 0.6683 0.6683 0.2200", "N": "0.9994 0.0040 0.2236; 0.1631 0.2524 0.2239; 0.0003 0.1656 0.4791; 0.1503 0.4140 0.4787; 0.9987 0.0028 0.7320; 0.1641 0.2513 0.7315; 0.9989 0.1675 0.9764; 0.1636 0.4172 0.9772; 0.9977 0.5005 0.2237; 0.1646 0.7488 0.2237; 0.9995 0.6621 0.4790; 0.1416 0.9069 0.4771; 0.9981 0.4996 0.7317; 0.1617 0.7516 0.7317; 0.9974 0.6661 0.9762; 0.1614 0.9156 0.9795; 0.3315 0.0009 0.2089; 0.5020 0.2453 0.2219; 0.3312 0.1928 0.4782; 0.5131 0.4132 0.4613; 0.3286 0.9972 0.7414; 0.5031 0.2225 0.7344; 0.3298 0.1690 0.9790; 0.5022 0.4178 0.9889; 0.3295 0.5029 0.2185; 0.4884 0.7552 0.2305; 0.3307 0.6796 0.4809; 0.5222 0.9097 0.4831; 0.3116 0.5105 0.7331; 0.5004 0.7484 0.7262; 0.3332 0.6709 0.9743; 0.5025 0.9158 0.9736; 0.6683 0.9970 0.2227; 0.8351 0.2475 0.2294; 0.6695 0.1628 0.4732; 0.8361 0.4126 0.4761; 0.6727 0.9972 0.7332; 0.8324 0.2488 0.7262; 0.6715 0.1638 0.9826; 0.8341 0.4132 0.9796; 0.6722 0.4913 0.2294; 0.8469 0.7565 0.2338; 0.6696 0.6666 0.4820; 0.8350 0.9191 0.4767; 0.6910 0.5101 0.7270; 0.8380 0.7540 0.7218; 0.6695 0.6700 0.9700; 0.8358 0.9151 0.9789"}}, "run_times": ["one route's r²SCAN+rVV10 relaxations and elastic bands in our DFT code, with starts and steps from PET-MAD (96 atoms): 420 s on 8 vCPUs (AMD EPYC).", "a search for paths with PET-MAD, and its r²SCAN+rVV10 saddles in our DFT code, 2 runs (96 atoms): 3,330 to 3,541 s each on 16 vCPUs (AMD EPYC).", "r²SCAN+rVV10 single points in our DFT code, with a search for lower electronic states and Bader charges (96 atoms): 361 s on 16 vCPUs (Intel Xeon).", "the phases, bands and saddle relaxed again in r²SCAN, in our DFT code, with steps from PET-MAD (96 atoms): 220 s on 8 vCPUs (AMD EPYC).", "r²SCAN single points in our DFT code, with a search for lower electronic states (96 atoms): 98 s on 16 vCPUs (AMD EPYC).", "the phases, bands and saddle relaxed again in PBEsol, in our DFT code, with steps from PET-MAD (96 atoms): 311 s on 8 vCPUs (AMD EPYC).", "PBEsol single points in our DFT code, with a search for lower electronic states (96 atoms): 39 s on 16 vCPUs (AMD EPYC).", "the phases, bands and saddle relaxed again in LDA, in our DFT code, with steps from PET-MAD (96 atoms): 322 s on 8 vCPUs (AMD EPYC).", "LDA single points in our DFT code, with a search for lower electronic states (96 atoms): 45 s on 16 vCPUs (Intel Xeon).", "HSE06 single points in our DFT code, with a search for lower electronic states (96 atoms): 30 s on one H200.", "r²SCAN+rVV10 single points in our DFT code, with a search for lower electronic states and Berry phases (96 atoms): 263 s on 16 vCPUs (AMD EPYC).", "r²SCAN single points in our DFT code, with a search for lower electronic states and Berry phases (96 atoms): 148 s on 16 vCPUs (AMD EPYC).", "PBEsol single points in our DFT code, with a search for lower electronic states and Berry phases (96 atoms): 46 s on 16 vCPUs (AMD EPYC).", "LDA single points in our DFT code, with a search for lower electronic states and Berry phases (96 atoms): 37 s on 16 vCPUs (AMD EPYC)."]}